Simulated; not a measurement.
{"series": "Al(CH2CHCH2)Cl2*, on the clean faces of conductors", "what_changes": "the face", "about": "These values are gathered from the members' own records, and the series may have further members that aren't given here. A pair of members is compared in the methods that have both. The methods disagree on it if two put it in opposite orders, each by more than any stated margin, and it's otherwise too close to tell if one is within that margin. Signs are counted likewise. A percentage is null where the mean size is within the margin. Agreement between methods doesn't show that they're right.", "quantities": [{"quantity": "the energy of Al(CH2CHCH2)Cl2(g) → Al(CH2CHCH2)Cl2*, in eV", "methods_and_checks": ["Plane-wave PAW DFT. rev-vdW-DF2 made the structures and vibrations, from starts that learned potentials proposed, and r²SCAN+rVV10, optB88-vdW and RPBE are single points on those structures. optB88-vdW is close kin to rev-vdW-DF2, so their agreement shows little, and RPBE has no dispersion, so it binds large fragments too weakly. A star marks what is adsorbed. Each fragment is alone in its cell on a clean face, where a film that grows is crowded and rough. Energies are electronic, with no zero-point energy unless they say so. Against 9 binding energies of H, O and small molecules on Ru, Rh and Ir, derived from measurements, the mean absolute error was 0.33 eV (29% of the mean size) in rev-vdW-DF2, 0.49 (43%) in r²SCAN+rVV10, 0.33 (29%) in optB88-vdW and 0.29 (25%) in RPBE. In rev-vdW-DF2, all of them were too strong. RPBE's error is mostly that of NH₃ and two alkanes, which it binds too weakly or not at all. In rev-vdW-DF2, 7 differences between them of over 0.2 eV (0.61 on average) were 25% off, and 100% had the right sign. So rev-vdW-DF2 missed our pass mark (0.2 eV and 25%, with differences under 50% off and 85% right in sign). Trends between faces are barely tested. No measured case had a halogen, a precursor or a large ligand, or was on Mo or a compound. In all 26 whole reactions that were checked against tabulated enthalpies (of metal halides, carbonyls and RuO₄), all four methods put the way from the gaseous precursor to the film too far uphill, by a mean 1.6 to 1.9 eV a molecule (47% to 57% of the mean size). Their spread doesn't show this error, and how it's shared among the steps is unknown."], "members": [{"member": "CoAl(110)", "note": "In DFT 1 of its 6 starts didn't stay whole, and the lowest of those became AlCl2* + CH2CHCH2*, so this minimum may be a high and short-lived one, whose energy is no guide to how strongly the face binds it.", "rev-vdW-DF2": -2.99, "r²SCAN+rVV10": -3.3, "optB88-vdW": -2.84, "RPBE": -1.5}, {"member": "IrAl(110)", "rev-vdW-DF2": -2.89, "r²SCAN+rVV10": -3.29, "optB88-vdW": -2.77, "RPBE": -1.41}, {"member": "NiAl(100)", "rev-vdW-DF2": -3.3, "r²SCAN+rVV10": -3.6, "optB88-vdW": -3.32, "RPBE": -1.94}, {"member": "NiAl(110)", "rev-vdW-DF2": -1.91, "r²SCAN+rVV10": -2.07, "optB88-vdW": -1.95, "RPBE": -0.62}, {"member": "Ni₂Al₃(10-11)", "rev-vdW-DF2": -2.8, "r²SCAN+rVV10": -2.9, "optB88-vdW": -2.86, "RPBE": -1.6}, {"member": "RhAl(110)", "rev-vdW-DF2": -2.56, "r²SCAN+rVV10": -2.86, "optB88-vdW": -2.48, "RPBE": -1.09}], "agreement": {"margin": 0.05, "all methods but RPBE": {"on_each_member's_sign": {"agree": 6, "disagree": 0}, "on_each_pair's_order": {"agree": 11, "disagree": 1, "too_close_to_tell": 3}}, "all methods": {"on_each_member's_sign": {"agree": 6, "disagree": 0}, "on_each_pair's_order": {"agree": 11, "disagree": 2, "too_close_to_tell": 2}}, "r²SCAN+rVV10 against rev-vdW-DF2": {"on_each_member's_sign": {"agree": 6, "disagree": 0}, "on_each_pair's_order": {"agree": 13, "disagree": 0, "too_close_to_tell": 2}, "mean_difference": -0.262, "mean_absolute_difference_as_percent_of_the_mean_size": 9.5, "mean_absolute_difference_in_changes_between_members_as_percent_of_their_mean_size": 23.4}, "optB88-vdW against rev-vdW-DF2": {"on_each_member's_sign": {"agree": 6, "disagree": 0}, "on_each_pair's_order": {"agree": 13, "disagree": 1, "too_close_to_tell": 1}, "mean_difference": 0.0383, "mean_absolute_difference_as_percent_of_the_mean_size": 2.9, "mean_absolute_difference_in_changes_between_members_as_percent_of_their_mean_size": 19.6}, "RPBE against rev-vdW-DF2": {"on_each_member's_sign": {"agree": 6, "disagree": 0}, "on_each_pair's_order": {"agree": 13, "disagree": 2}, "mean_difference": 1.38, "mean_absolute_difference_as_percent_of_the_mean_size": 50.4, "mean_absolute_difference_in_changes_between_members_as_percent_of_their_mean_size": 25.6}}}]}